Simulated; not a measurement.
{"material": "amorphous Ta₀.₇Sc₀.₃O₂.₂ on 4H-SiC", "family": "amorphous insulators on GaN and silicon carbide", "design": {"channel": "4H-SiC", "host": "Ta", "guest": "Sc", "share": 0.3, "nitrogen": 0}, "what": "one periodic stack of amorphous Ta₀.₇Sc₀.₃O₂.₂ and 4H-SiC(0001), with two interfaces", "formula": "Sc9Ta21C120H24O78Si120", "method": "Quenched from the melt with the learned potential PET-MAD, and partly relaxed in r²SCAN with the channel's inner planes held. The barriers use this stack's line-up, HSE06 edges for the channel, and dielectric-dependent PBE0 edges for the vibrating glass. The channel is two mirrored halves, whose backs are capped with hydrogen and face each other across a gap.", "check_against_measurements": {"summary": "Barriers for holes were compared with 18 photoemission values from three groups, mostly of simple oxides on GaN. A change of insulator within one group's values was 0.63 eV off, against 1.03 eV for predicting no change, but among the metal oxides alone it was hardly better than predicting no change. Barriers for electrons failed the same check (1.6 eV off, no better than no change), and oxynitrides, the interface's own dipole and the other properties are unchecked.", "properties": {"barrier for holes": {"bar": "missed, with an error in a change of 0.63 eV, where 0.5 was allowed and predicting no change gives 1.03", "least_change_taken_as_resolved": "0.65 eV"}}, "failed": {"barrier for electrons": "an error in a change of 1.63 eV, against a bar of 0.50 and 1.60 for predicting no change"}}, "known_limit": "Against 12 measured cases on GaN and SiC, ten of this method's conduction edges were within about 0.8 eV, as often high as low. MgO's was about 3 eV too low, and that of an oxide of Al and Ti 1.5 eV too high. So a change in the barrier for electrons between insulators was no better than predicting none.", "caveats": ["By our own rule, a cell is partly crystallised if its cations' strongest Bragg peak is over half a perfect crystal's. Glassy ones have 0.15 to 0.4 of it, and some lie between.", "The hybrid's gaps of these glasses can miss those of real films by about 2 eV either way. Silica's is 9.9 eV against a measured 8.9 (Afanas'ev and Stesmans, 2000), and MgO's barriers on GaN are 2.3 eV for holes and 0.1 for electrons, against a measured 1.2 and 2.8 (Supardan and colleagues, 2019)."], "quench_ps": 14.4, "partly_crystallised": false, "strongest_bragg_peak_of_the_cations": 0.396, "barriers_ev": {"electrons": 0.468, "holes": 2.225}, "r2scan_gap_at_one_k_point_ev": 2.634, "largest_force_left_ev_angstrom": 0.038, "structure_from_learned_potential": {"lattice_angstrom": [[9.228, 5.328, 0.0], [-9.228, 5.328, 0.0], [0.0, 0.0, 46.149]], "sites_fractional": [["Si", 0.9948, 0.4974, 0.593], ["Si", 0.16, 0.8316, 0.5936], ["Si", 0.9948, 0.9964, 0.5944], ["Si", 0.1639, 0.3346, 0.5938], ["Si", 0.328, 0.6677, 0.5941], ["Si", 0.3305, 0.1668, 0.5945], ["Si", 0.4979, 0.4998, 0.5954], ["Si", 0.6599, 0.8322, 0.5949], ["Si", 0.4963, 0.0044, 0.5945], ["Si", 0.664, 0.3334, 0.5925], ["Si", 0.8282, 0.6646, 0.5935], ["Si", 0.8327, 0.1669, 0.5942], ["C", 0.1608, 0.6651, 0.5802], ["C", 0.3285, 0.999, 0.5805], ["C", 0.1623, 0.1654, 0.5813], ["C", 0.3315, 0.5007, 0.581], ["C", 0.4969, 0.8359, 0.5808], ["C", 0.4971, 0.3333, 0.5802], ["C", 0.6634, 0.6678, 0.5809], ["C", 0.8288, 0.9982, 0.5811], ["C", 0.6657, 0.1669, 0.5805], ["C", 0.8301, 0.5002, 0.5797], ["C", 0.9944, 0.8315, 0.5799], ["C", 0.997, 0.3325, 0.5798], ["Si", 0.1657, 0.6664, 0.5393], ["Si", 0.3326, 0.9997, 0.5396], ["Si", 0.1659, 0.1663, 0.5398], ["Si", 0.3333, 0.5001, 0.5398], ["Si", 0.4997, 0.834, 0.5397], ["Si", 0.4993, 0.3335, 0.5395], ["Si", 0.666, 0.6671, 0.5397], ["Si", 0.8323, 0.9994, 0.5397], ["Si", 0.6665, 0.1664, 0.5394], ["Si", 0.8329, 0.5003, 0.539], ["Si", 0.9989, 0.8331, 0.5392], ["Si", 0.9995, 0.3331, 0.5391], ["C", 0.1667, 0.5, 0.5257], ["C", 0.3333, 0.8333, 0.5257], ["C", 0.1667, 1.0, 0.5257], ["C", 0.3333, 0.3333, 0.5257], ["C", 0.5, 0.6667, 0.5257], ["C", 0.5, 0.1667, 0.5257], ["C", 0.6667, 0.5, 0.5257], ["C", 0.8333, 0.8333, 0.5257], ["C", 0.6667, 1.0, 0.5257], ["C", 0.8333, 0.3333, 0.5257], ["C", 0.0, 0.6667, 0.5257], ["C", 0.0, 0.1667, 0.5257], ["Si", 0.1667, 0.5, 0.4847], ["Si", 0.3333, 0.8333, 0.4847], ["Si", 0.1667, 1.0, 0.4847], ["Si", 0.3333, 0.3333, 0.4847], ["Si", 0.5, 0.6667, 0.4847], ["Si", 0.5, 0.1667, 0.4847], ["Si", 0.6667, 0.5, 0.4847], ["Si", 0.8333, 0.8333, 0.4847], ["Si", 0.6667, 1.0, 0.4847], ["Si", 0.8333, 0.3333, 0.4847], ["Si", 0.0, 0.6667, 0.4847], ["Si", 0.0, 0.1667, 0.4847], ["C", 0.1667, 0.6667, 0.471], ["C", 0.3333, 0.0, 0.471], ["C", 0.1667, 0.1667, 0.471], ["C", 0.3333, 0.5, 0.471], ["C", 0.5, 0.8333, 0.471], ["C", 0.5, 0.3333, 0.471], ["C", 0.6667, 0.6667, 0.471], ["C", 0.8333, 0.0, 0.471], ["C", 0.6667, 0.1667, 0.471], ["C", 0.8333, 0.5, 0.471], ["C", 0.0, 0.8333, 0.471], ["C", 0.0, 0.3333, 0.471], ["Si", 0.1667, 0.6667, 0.4301], ["Si", 0.3333, 0.0, 0.4301], ["Si", 0.1667, 0.1667, 0.4301], ["Si", 0.3333, 0.5, 0.4301], ["Si", 0.5, 0.8333, 0.4301], ["Si", 0.5, 0.3333, 0.4301], ["Si", 0.6667, 0.6667, 0.4301], ["Si", 0.8333, 0.0, 0.4301], ["Si", 0.6667, 0.1667, 0.4301], ["Si", 0.8333, 0.5, 0.4301], ["Si", 0.0, 0.8333, 0.4301], ["Si", 0.0, 0.3333, 0.4301], ["C", 1.0, 0.5, 0.4166], ["C", 0.1667, 0.8333, 0.4166], ["C", 0.0, 0.0, 0.4166], ["C", 0.1667, 0.3333, 0.4166], ["C", 0.3333, 0.6667, 0.4166], ["C", 0.3333, 0.1667, 0.4166], ["C", 0.5, 0.5, 0.4166], ["C", 0.6667, 0.8333, 0.4166], ["C", 0.5, 1.0, 0.4166], ["C", 0.6667, 0.3333, 0.4166], ["C", 0.8333, 0.6667, 0.4166], ["C", 0.8333, 0.1667, 0.4166], ["Si", 1.0, 0.5, 0.3756], ["Si", 0.1667, 0.8333, 0.3756], ["Si", 0.0, 0.0, 0.3756], ["Si", 0.1667, 0.3333, 0.3756], ["Si", 0.3333, 0.6667, 0.3756], ["Si", 0.3333, 0.1667, 0.3756], ["Si", 0.5, 0.5, 0.3756], ["Si", 0.6667, 0.8333, 0.3756], ["Si", 0.5, 1.0, 0.3756], ["Si", 0.6667, 0.3333, 0.3756], ["Si", 0.8333, 0.6667, 0.3756], ["Si", 0.8333, 0.1667, 0.3756], ["C", 0.1667, 0.6667, 0.3619], ["C", 0.3333, 0.0, 0.3619], ["C", 0.1667, 0.1667, 0.3619], ["C", 0.3333, 0.5, 0.3619], ["C", 0.5, 0.8333, 0.3619], ["C", 0.5, 0.3333, 0.3619], ["C", 0.6667, 0.6667, 0.3619], ["C", 0.8333, 0.0, 0.3619], ["C", 0.6667, 0.1667, 0.3619], ["C", 0.8333, 0.5, 0.3619], ["C", 0.0, 0.8333, 0.3619], ["C", 0.0, 0.3333, 0.3619], ["H", 0.1667, 0.6667, 0.3387], ["H", 0.3333, 0.0, 0.3387], ["H", 0.1667, 0.1667, 0.3387], ["H", 0.3333, 0.5, 0.3387], ["H", 0.5, 0.8333, 0.3387], ["H", 0.5, 0.3333, 0.3387], ["H", 0.6667, 0.6667, 0.3387], ["H", 0.8333, 0.0, 0.3387], ["H", 0.6667, 0.1667, 0.3387], ["H", 0.8333, 0.5, 0.3387], ["H", 0.0, 0.8333, 0.3387], ["H", 0.0, 0.3333, 0.3387], ["Si", 0.9987, 0.5035, 0.002], ["Si", 0.1732, 0.8391, 0.0003], ["Si", 0.0026, 0.0051, 0.9998], ["Si", 0.1634, 0.3386, 0.998], ["Si", 0.3275, 0.6647, 0.9977], ["Si", 0.338, 0.1709, 0.9996], ["Si", 0.5025, 0.5017, 0.9998], ["Si", 0.6674, 0.8311, 0.9995], ["Si", 0.5023, 0.003, 0.001], ["Si", 0.6696, 0.3356, 0.0002], ["Si", 0.8338, 0.6695, 0.9997], ["Si", 0.8334, 0.1687, 0.0022], ["C", 0.168, 0.6707, 0.0141], ["C", 0.3367, 0.0051, 0.0143], ["C", 0.1697, 0.1722, 0.0121], ["C", 0.3339, 0.5017, 0.0122], ["C", 0.4988, 0.8323, 0.012], ["C", 0.5023, 0.3357, 0.0134], ["C", 0.6667, 0.6669, 0.0142], ["C", 0.8338, 1.0, 0.0134], ["C", 0.6669, 0.1687, 0.0146], ["C", 0.832, 0.5027, 0.0142], ["C", 0.0033, 0.8373, 0.0126], ["C", 0.9998, 0.3355, 0.0146], ["Si", 0.1674, 0.6677, 0.0546], ["Si", 0.3339, 0.0011, 0.0548], ["Si", 0.1674, 0.1681, 0.0539], ["Si", 0.3333, 0.5004, 0.0537], ["Si", 0.4993, 0.8324, 0.0538], ["Si", 0.5003, 0.3338, 0.0544], ["Si", 0.6663, 0.6664, 0.0546], ["Si", 0.8334, 0.9995, 0.0545], ["Si", 0.6665, 0.1672, 0.055], ["Si", 0.8327, 0.5004, 0.0547], ["Si", 0.0006, 0.8339, 0.0541], ["Si", 0.0004, 0.3337, 0.0549], ["C", 0.1667, 0.5, 0.0681], ["C", 0.3333, 0.8333, 0.0681], ["C", 0.1667, 1.0, 0.0681], ["C", 0.3333, 0.3333, 0.0681], ["C", 0.5, 0.6667, 0.0681], ["C", 0.5, 0.1667, 0.0681], ["C", 0.6667, 0.5, 0.0681], ["C", 0.8333, 0.8333, 0.0681], ["C", 0.6667, 1.0, 0.0681], ["C", 0.8333, 0.3333, 0.0681], ["C", 0.0, 0.6667, 0.0681], ["C", 0.0, 0.1667, 0.0681], ["Si", 0.1667, 0.5, 0.1091], ["Si", 0.3333, 0.8333, 0.1091], ["Si", 0.1667, 1.0, 0.1091], ["Si", 0.3333, 0.3333, 0.1091], ["Si", 0.5, 0.6667, 0.1091], ["Si", 0.5, 0.1667, 0.1091], ["Si", 0.6667, 0.5, 0.1091], ["Si", 0.8333, 0.8333, 0.1091], ["Si", 0.6667, 1.0, 0.1091], ["Si", 0.8333, 0.3333, 0.1091], ["Si", 0.0, 0.6667, 0.1091], ["Si", 0.0, 0.1667, 0.1091], ["C", 0.1667, 0.6667, 0.1228], ["C", 0.3333, 0.0, 0.1228], ["C", 0.1667, 0.1667, 0.1228], ["C", 0.3333, 0.5, 0.1228], ["C", 0.5, 0.8333, 0.1228], ["C", 0.5, 0.3333, 0.1228], ["C", 0.6667, 0.6667, 0.1228], ["C", 0.8333, 0.0, 0.1228], ["C", 0.6667, 0.1667, 0.1228], ["C", 0.8333, 0.5, 0.1228], ["C", 0.0, 0.8333, 0.1228], ["C", 0.0, 0.3333, 0.1228], ["Si", 0.1667, 0.6667, 0.1637], ["Si", 0.3333, 0.0, 0.1637], ["Si", 0.1667, 0.1667, 0.1637], ["Si", 0.3333, 0.5, 0.1637], ["Si", 0.5, 0.8333, 0.1637], ["Si", 0.5, 0.3333, 0.1637], ["Si", 0.6667, 0.6667, 0.1637], ["Si", 0.8333, 0.0, 0.1637], ["Si", 0.6667, 0.1667, 0.1637], ["Si", 0.8333, 0.5, 0.1637], ["Si", 0.0, 0.8333, 0.1637], ["Si", 0.0, 0.3333, 0.1637], ["C", 1.0, 0.5, 0.1772], ["C", 0.1667, 0.8333, 0.1772], ["C", 0.0, 0.0, 0.1772], ["C", 0.1667, 0.3333, 0.1772], ["C", 0.3333, 0.6667, 0.1772], ["C", 0.3333, 0.1667, 0.1772], ["C", 0.5, 0.5, 0.1772], ["C", 0.6667, 0.8333, 0.1772], ["C", 0.5, 1.0, 0.1772], ["C", 0.6667, 0.3333, 0.1772], ["C", 0.8333, 0.6667, 0.1772], ["C", 0.8333, 0.1667, 0.1772], ["Si", 1.0, 0.5, 0.2182], ["Si", 0.1667, 0.8333, 0.2182], ["Si", 0.0, 0.0, 0.2182], ["Si", 0.1667, 0.3333, 0.2182], ["Si", 0.3333, 0.6667, 0.2182], ["Si", 0.3333, 0.1667, 0.2182], ["Si", 0.5, 0.5, 0.2182], ["Si", 0.6667, 0.8333, 0.2182], ["Si", 0.5, 1.0, 0.2182], ["Si", 0.6667, 0.3333, 0.2182], ["Si", 0.8333, 0.6667, 0.2182], ["Si", 0.8333, 0.1667, 0.2182], ["C", 0.1667, 0.6667, 0.2319], ["C", 0.3333, 0.0, 0.2319], ["C", 0.1667, 0.1667, 0.2319], ["C", 0.3333, 0.5, 0.2319], ["C", 0.5, 0.8333, 0.2319], ["C", 0.5, 0.3333, 0.2319], ["C", 0.6667, 0.6667, 0.2319], ["C", 0.8333, 0.0, 0.2319], ["C", 0.6667, 0.1667, 0.2319], ["C", 0.8333, 0.5, 0.2319], ["C", 0.0, 0.8333, 0.2319], ["C", 0.0, 0.3333, 0.2319], ["H", 0.1667, 0.6667, 0.2551], ["H", 0.3333, 0.0, 0.2551], ["H", 0.1667, 0.1667, 0.2551], ["H", 0.3333, 0.5, 0.2551], ["H", 0.5, 0.8333, 0.2551], ["H", 0.5, 0.3333, 0.2551], ["H", 0.6667, 0.6667, 0.2551], ["H", 0.8333, 0.0, 0.2551], ["H", 0.6667, 0.1667, 0.2551], ["H", 0.8333, 0.5, 0.2551], ["H", 0.0, 0.8333, 0.2551], ["H", 0.0, 0.3333, 0.2551], ["O", 0.0095, 0.0229, 0.9641], ["O", 0.2416, 0.1051, 0.7888], ["Ta", 0.0239, 0.9428, 0.7709], ["O", 0.2412, 0.1953, 0.8511], ["O", 0.4072, 0.2325, 0.7439], ["O", 0.0637, 0.1628, 0.9006], ["O", 0.5006, 0.0106, 0.9653], ["O", 0.562, 0.2645, 0.793], ["Ta", 0.5066, 0.347, 0.9344], ["O", 0.8496, 0.3418, 0.6757], ["O", 0.6476, 0.438, 0.6757], ["O", 0.6653, 0.5095, 0.919], ["O", 0.3585, 0.4933, 0.8538], ["Ta", 0.014, 0.3274, 0.6576], ["O", 0.1389, 0.4916, 0.6812], ["O", 0.078, 0.5559, 0.8123], ["O", 0.4979, 0.0195, 0.6302], ["O", 0.2302, 0.5126, 0.7366], ["O", 0.4435, 0.6442, 0.6765], ["O", 0.5303, 0.1842, 0.9216], ["O", 0.2944, 0.6444, 0.9627], ["O", 0.9801, 0.1702, 0.6789], ["O", 0.6693, 0.3282, 0.9644], ["Ta", 0.2888, 0.0886, 0.7118], ["Sc", 0.5492, 0.4199, 0.7182], ["O", 0.6487, 0.9758, 0.7983], ["O", 0.0315, 0.9141, 0.8215], ["O", 0.1589, 0.9666, 0.6816], ["O", 0.3701, 0.8819, 0.9095], ["O", 0.5114, 0.5495, 0.7579], ["Ta", 0.0306, 0.0131, 0.9239], ["O", 0.149, 0.3391, 0.6292], ["O", 0.3704, 0.2647, 0.691], ["Sc", 0.995, 0.6874, 0.8142], ["O", 0.6277, 0.9611, 0.6841], ["O", 0.3356, 0.9619, 0.7396], ["O", 0.851, 0.2913, 0.7776], ["O", 0.8489, 0.1681, 0.6301], ["O", 0.3396, 0.1711, 0.6294], ["Sc", 0.4639, 0.8428, 0.6523], ["O", 0.9756, 0.4784, 0.6289], ["O", 0.9196, 0.3555, 0.9215], ["O", 0.5914, 0.105, 0.7522], ["O", 0.1882, 0.9893, 0.9171], ["Ta", 0.8255, 0.4807, 0.6572], ["O", 0.8046, 0.5456, 0.7996], ["Ta", 0.2037, 0.5055, 0.8292], ["O", 0.356, 0.1764, 0.9633], ["Ta", 0.1779, 0.7533, 0.8784], ["O", 0.8354, 0.8119, 0.76], ["O", 0.0088, 0.6836, 0.8592], ["O", 0.1467, 0.3532, 0.9634], ["O", 0.075, 0.8027, 0.7774], ["O", 0.5732, 0.9108, 0.8579], ["O", 0.8275, 0.6545, 0.63], ["Sc", 0.4698, 0.8723, 0.8238], ["O", 0.8259, 0.6767, 0.965], ["O", 0.5115, 0.5066, 0.6302], ["O", 0.9467, 0.0805, 0.7807], ["O", 0.3803, 0.6842, 0.799], ["Ta", 0.0093, 0.8385, 0.6575], ["O", 0.473, 0.0946, 0.6948], ["O", 0.2336, 0.404, 0.7959], ["O", 0.7175, 0.9787, 0.736], ["O", 0.7029, 0.0601, 0.9145], ["O", 0.0865, 0.3543, 0.854], ["Ta", 0.3458, 0.549, 0.7698], ["O", 0.3237, 0.6838, 0.6286], ["Ta", 0.4109, 0.0986, 0.7726], ["O", 0.6495, 0.8326, 0.6317], ["O", 0.9798, 0.9755, 0.6302], ["Ta", 0.1275, 0.5031, 0.9383], ["Sc", 0.4916, 0.2204, 0.6569], ["O", 0.5147, 0.4954, 0.9637], ["Ta", 0.2375, 0.3445, 0.8786], ["O", 0.6258, 0.6227, 0.7064], ["Sc", 0.815, 0.9971, 0.6599], ["Ta", 0.3528, 0.9935, 0.9383], ["Ta", 0.3032, 0.6294, 0.7009], ["Sc", 0.6297, 0.6389, 0.6618], ["O", 0.3745, 0.9925, 0.81], ["O", 0.8608, 0.8436, 0.914], ["O", 0.6719, 0.3371, 0.6283], ["Ta", 0.5257, 0.9669, 0.7185], ["O", 0.2764, 0.6917, 0.8538], ["O", 0.9596, 0.6559, 0.6759], ["O", 0.2063, 0.8654, 0.9652], ["O", 0.2212, 0.461, 0.9077], ["O", 0.8207, 0.1668, 0.9672], ["Sc", 0.5551, 0.874, 0.8976], ["Ta", 0.2229, 0.0409, 0.8304], ["O", 0.3359, 0.8135, 0.6911], ["O", 0.4581, 0.7649, 0.7338], ["Ta", 0.7418, 0.388, 0.7764], ["O", 0.67, 0.8137, 0.9645], ["O", 0.7175, 0.4337, 0.7396], ["Ta", 0.7817, 0.0876, 0.7716], ["O", 0.1203, 0.6478, 0.9138], ["O", 0.8351, 0.8291, 0.6739], ["O", 0.3714, 0.3217, 0.9071], ["O", 0.1178, 0.0302, 0.7354], ["Sc", 0.659, 0.7537, 0.7378], ["O", 0.254, 0.9453, 0.8621], ["Ta", 0.7451, 0.2196, 0.9358], ["O", 0.5614, 0.7014, 0.912], ["O", 0.1361, 0.8291, 0.6287], ["O", 0.9979, 0.5075, 0.9674], ["Ta", 0.6968, 0.6943, 0.9354]]}, "structure_after_r2scan": {"lattice_angstrom": [[9.228, 5.328, 0.0], [-9.228, 5.328, 0.0], [0.0, 0.0, 46.149]], "sites_fractional": [["Si", 0.9979, 0.4973, 0.5926], ["Si", 0.1625, 0.8315, 0.5932], ["Si", 0.9979, 0.9963, 0.5941], ["Si", 0.1668, 0.335, 0.5934], ["Si", 0.3308, 0.6679, 0.594], ["Si", 0.3335, 0.1669, 0.5943], ["Si", 0.5004, 0.4996, 0.5949], ["Si", 0.6628, 0.832, 0.5945], ["Si", 0.4987, 0.0038, 0.5943], ["Si", 0.667, 0.3331, 0.5922], ["Si", 0.8309, 0.6644, 0.5934], ["Si", 0.8358, 0.1671, 0.594], ["C", 0.1635, 0.6652, 0.5802], ["C", 0.3309, 0.9988, 0.5804], ["C", 0.165, 0.1657, 0.5813], ["C", 0.334, 0.501, 0.5809], ["C", 0.4994, 0.8357, 0.5807], ["C", 0.4997, 0.3332, 0.5801], ["C", 0.666, 0.6676, 0.5808], ["C", 0.8317, 0.9983, 0.5811], ["C", 0.668, 0.1664, 0.5804], ["C", 0.8329, 0.5001, 0.5796], ["C", 0.9968, 0.8314, 0.5797], ["C", 0.9995, 0.3326, 0.5796], ["Si", 0.166, 0.6663, 0.5393], ["Si", 0.3329, 0.9996, 0.5395], ["Si", 0.1664, 0.1663, 0.5397], ["Si", 0.3337, 0.5002, 0.5397], ["Si", 0.5001, 0.834, 0.5396], ["Si", 0.4997, 0.3334, 0.5394], ["Si", 0.6665, 0.667, 0.5396], ["Si", 0.8328, 0.9994, 0.5396], ["Si", 0.6669, 0.1661, 0.5394], ["Si", 0.8333, 0.5003, 0.5389], ["Si", 0.9991, 0.8329, 0.5391], ["Si", 0.9998, 0.333, 0.539], ["C", 0.1667, 0.5, 0.5257], ["C", 0.3333, 0.8333, 0.5257], ["C", 0.1667, 1.0, 0.5257], ["C", 0.3333, 0.3333, 0.5257], ["C", 0.5, 0.6667, 0.5257], ["C", 0.5, 0.1667, 0.5257], ["C", 0.6667, 0.5, 0.5257], ["C", 0.8333, 0.8333, 0.5257], ["C", 0.6667, 1.0, 0.5257], ["C", 0.8333, 0.3333, 0.5257], ["C", 0.0, 0.6667, 0.5257], ["C", 0.0, 0.1667, 0.5257], ["Si", 0.1667, 0.5, 0.4847], ["Si", 0.3333, 0.8333, 0.4847], ["Si", 0.1667, 1.0, 0.4847], ["Si", 0.3333, 0.3333, 0.4847], ["Si", 0.5, 0.6667, 0.4847], ["Si", 0.5, 0.1667, 0.4847], ["Si", 0.6667, 0.5, 0.4847], ["Si", 0.8333, 0.8333, 0.4847], ["Si", 0.6667, 1.0, 0.4847], ["Si", 0.8333, 0.3333, 0.4847], ["Si", 0.0, 0.6667, 0.4847], ["Si", 0.0, 0.1667, 0.4847], ["C", 0.1667, 0.6667, 0.471], ["C", 0.3333, 0.0, 0.471], ["C", 0.1667, 0.1667, 0.471], ["C", 0.3333, 0.5, 0.471], ["C", 0.5, 0.8333, 0.471], ["C", 0.5, 0.3333, 0.471], ["C", 0.6667, 0.6667, 0.471], ["C", 0.8333, 0.0, 0.471], ["C", 0.6667, 0.1667, 0.471], ["C", 0.8333, 0.5, 0.471], ["C", 0.0, 0.8333, 0.471], ["C", 0.0, 0.3333, 0.471], ["Si", 0.1667, 0.6667, 0.4301], ["Si", 0.3333, 0.0, 0.4301], ["Si", 0.1667, 0.1667, 0.4301], ["Si", 0.3333, 0.5, 0.4301], ["Si", 0.5, 0.8333, 0.4301], ["Si", 0.5, 0.3333, 0.4301], ["Si", 0.6667, 0.6667, 0.4301], ["Si", 0.8333, 0.0, 0.4301], ["Si", 0.6667, 0.1667, 0.4301], ["Si", 0.8333, 0.5, 0.4301], ["Si", 0.0, 0.8333, 0.4301], ["Si", 0.0, 0.3333, 0.4301], ["C", 1.0, 0.5, 0.4166], ["C", 0.1667, 0.8333, 0.4166], ["C", 0.0, 0.0, 0.4166], ["C", 0.1667, 0.3333, 0.4166], ["C", 0.3333, 0.6667, 0.4166], ["C", 0.3333, 0.1667, 0.4166], ["C", 0.5, 0.5, 0.4166], ["C", 0.6667, 0.8333, 0.4166], ["C", 0.5, 1.0, 0.4166], ["C", 0.6667, 0.3333, 0.4166], ["C", 0.8333, 0.6667, 0.4166], ["C", 0.8333, 0.1667, 0.4166], ["Si", 1.0, 0.5, 0.3756], ["Si", 0.1667, 0.8333, 0.3756], ["Si", 0.0, 0.0, 0.3756], ["Si", 0.1667, 0.3333, 0.3756], ["Si", 0.3333, 0.6667, 0.3756], ["Si", 0.3333, 0.1667, 0.3756], ["Si", 0.5, 0.5, 0.3756], ["Si", 0.6667, 0.8333, 0.3756], ["Si", 0.5, 1.0, 0.3756], ["Si", 0.6667, 0.3333, 0.3756], ["Si", 0.8333, 0.6667, 0.3756], ["Si", 0.8333, 0.1667, 0.3756], ["C", 0.1667, 0.6667, 0.3619], ["C", 0.3333, 0.0, 0.3619], ["C", 0.1667, 0.1667, 0.3619], ["C", 0.3333, 0.5, 0.3619], ["C", 0.5, 0.8333, 0.3619], ["C", 0.5, 0.3333, 0.3619], ["C", 0.6667, 0.6667, 0.3619], ["C", 0.8333, 0.0, 0.3619], ["C", 0.6667, 0.1667, 0.3619], ["C", 0.8333, 0.5, 0.3619], ["C", 0.0, 0.8333, 0.3619], ["C", 0.0, 0.3333, 0.3619], ["H", 0.1667, 0.6667, 0.3387], ["H", 0.3333, 0.0, 0.3387], ["H", 0.1667, 0.1667, 0.3387], ["H", 0.3333, 0.5, 0.3387], ["H", 0.5, 0.8333, 0.3387], ["H", 0.5, 0.3333, 0.3387], ["H", 0.6667, 0.6667, 0.3387], ["H", 0.8333, 0.0, 0.3387], ["H", 0.6667, 0.1667, 0.3387], ["H", 0.8333, 0.5, 0.3387], ["H", 0.0, 0.8333, 0.3387], ["H", 0.0, 0.3333, 0.3387], ["Si", 0.9983, 0.5009, 0.0019], ["Si", 0.1728, 0.8361, 0.0002], ["Si", 0.0023, 0.0023, 0.9997], ["Si", 0.1631, 0.3352, 0.9985], ["Si", 0.3273, 0.6617, 0.9979], ["Si", 0.3372, 0.1675, 0.9997], ["Si", 0.5023, 0.4991, 1.0], ["Si", 0.6671, 0.8286, 0.9994], ["Si", 0.5022, 0.0001, 0.001], ["Si", 0.6693, 0.3328, 0.0004], ["Si", 0.8338, 0.6669, 0.9999], ["Si", 0.8331, 0.1663, 0.0022], ["C", 0.1675, 0.668, 0.0139], ["C", 0.3363, 0.0024, 0.0142], ["C", 0.1692, 0.1694, 0.0121], ["C", 0.334, 0.4993, 0.0122], ["C", 0.4986, 0.8298, 0.0118], ["C", 0.5017, 0.3331, 0.0134], ["C", 0.6665, 0.6648, 0.0141], ["C", 0.8337, 0.9979, 0.0132], ["C", 0.6667, 0.1663, 0.0146], ["C", 0.8322, 0.5004, 0.0141], ["C", 0.0032, 0.8351, 0.0125], ["C", 0.9995, 0.3333, 0.0146], ["Si", 0.1672, 0.6672, 0.0545], ["Si", 0.3338, 0.0006, 0.0548], ["Si", 0.1673, 0.1675, 0.0539], ["Si", 0.3334, 0.5, 0.0538], ["Si", 0.4992, 0.8318, 0.0538], ["Si", 0.5003, 0.3332, 0.0545], ["Si", 0.6663, 0.666, 0.0546], ["Si", 0.8333, 0.9991, 0.0544], ["Si", 0.6664, 0.1668, 0.055], ["Si", 0.8326, 0.4999, 0.0547], ["Si", 0.0006, 0.8336, 0.0541], ["Si", 0.0002, 0.3333, 0.0549], ["C", 0.1667, 0.5, 0.0681], ["C", 0.3333, 0.8333, 0.0681], ["C", 0.1667, 1.0, 0.0681], ["C", 0.3333, 0.3333, 0.0681], ["C", 0.5, 0.6667, 0.0681], ["C", 0.5, 0.1667, 0.0681], ["C", 0.6667, 0.5, 0.0681], ["C", 0.8333, 0.8333, 0.0681], ["C", 0.6667, 1.0, 0.0681], ["C", 0.8333, 0.3333, 0.0681], ["C", 0.0, 0.6667, 0.0681], ["C", 0.0, 0.1667, 0.0681], ["Si", 0.1667, 0.5, 0.1091], ["Si", 0.3333, 0.8333, 0.1091], ["Si", 0.1667, 1.0, 0.1091], ["Si", 0.3333, 0.3333, 0.1091], ["Si", 0.5, 0.6667, 0.1091], ["Si", 0.5, 0.1667, 0.1091], ["Si", 0.6667, 0.5, 0.1091], ["Si", 0.8333, 0.8333, 0.1091], ["Si", 0.6667, 1.0, 0.1091], ["Si", 0.8333, 0.3333, 0.1091], ["Si", 0.0, 0.6667, 0.1091], ["Si", 0.0, 0.1667, 0.1091], ["C", 0.1667, 0.6667, 0.1228], ["C", 0.3333, 0.0, 0.1228], ["C", 0.1667, 0.1667, 0.1228], ["C", 0.3333, 0.5, 0.1228], ["C", 0.5, 0.8333, 0.1228], ["C", 0.5, 0.3333, 0.1228], ["C", 0.6667, 0.6667, 0.1228], ["C", 0.8333, 0.0, 0.1228], ["C", 0.6667, 0.1667, 0.1228], ["C", 0.8333, 0.5, 0.1228], ["C", 0.0, 0.8333, 0.1228], ["C", 0.0, 0.3333, 0.1228], ["Si", 0.1667, 0.6667, 0.1637], ["Si", 0.3333, 0.0, 0.1637], ["Si", 0.1667, 0.1667, 0.1637], ["Si", 0.3333, 0.5, 0.1637], ["Si", 0.5, 0.8333, 0.1637], ["Si", 0.5, 0.3333, 0.1637], ["Si", 0.6667, 0.6667, 0.1637], ["Si", 0.8333, 0.0, 0.1637], ["Si", 0.6667, 0.1667, 0.1637], ["Si", 0.8333, 0.5, 0.1637], ["Si", 0.0, 0.8333, 0.1637], ["Si", 0.0, 0.3333, 0.1637], ["C", 1.0, 0.5, 0.1772], ["C", 0.1667, 0.8333, 0.1772], ["C", 0.0, 0.0, 0.1772], ["C", 0.1667, 0.3333, 0.1772], ["C", 0.3333, 0.6667, 0.1772], ["C", 0.3333, 0.1667, 0.1772], ["C", 0.5, 0.5, 0.1772], ["C", 0.6667, 0.8333, 0.1772], ["C", 0.5, 1.0, 0.1772], ["C", 0.6667, 0.3333, 0.1772], ["C", 0.8333, 0.6667, 0.1772], ["C", 0.8333, 0.1667, 0.1772], ["Si", 1.0, 0.5, 0.2182], ["Si", 0.1667, 0.8333, 0.2182], ["Si", 0.0, 0.0, 0.2182], ["Si", 0.1667, 0.3333, 0.2182], ["Si", 0.3333, 0.6667, 0.2182], ["Si", 0.3333, 0.1667, 0.2182], ["Si", 0.5, 0.5, 0.2182], ["Si", 0.6667, 0.8333, 0.2182], ["Si", 0.5, 1.0, 0.2182], ["Si", 0.6667, 0.3333, 0.2182], ["Si", 0.8333, 0.6667, 0.2182], ["Si", 0.8333, 0.1667, 0.2182], ["C", 0.1667, 0.6667, 0.2319], ["C", 0.3333, 0.0, 0.2319], ["C", 0.1667, 0.1667, 0.2319], ["C", 0.3333, 0.5, 0.2319], ["C", 0.5, 0.8333, 0.2319], ["C", 0.5, 0.3333, 0.2319], ["C", 0.6667, 0.6667, 0.2319], ["C", 0.8333, 0.0, 0.2319], ["C", 0.6667, 0.1667, 0.2319], ["C", 0.8333, 0.5, 0.2319], ["C", 0.0, 0.8333, 0.2319], ["C", 0.0, 0.3333, 0.2319], ["H", 0.1667, 0.6667, 0.2551], ["H", 0.3333, 0.0, 0.2551], ["H", 0.1667, 0.1667, 0.2551], ["H", 0.3333, 0.5, 0.2551], ["H", 0.5, 0.8333, 0.2551], ["H", 0.5, 0.3333, 0.2551], ["H", 0.6667, 0.6667, 0.2551], ["H", 0.8333, 0.0, 0.2551], ["H", 0.6667, 0.1667, 0.2551], ["H", 0.8333, 0.5, 0.2551], ["H", 0.0, 0.8333, 0.2551], ["H", 0.0, 0.3333, 0.2551], ["O", 0.0109, 0.0157, 0.9638], ["O", 0.2607, 0.1006, 0.7891], ["Ta", 0.0422, 0.9311, 0.7709], ["O", 0.2439, 0.177, 0.8525], ["O", 0.4216, 0.2262, 0.7435], ["O", 0.0608, 0.148, 0.9004], ["O", 0.5022, 0.0063, 0.9651], ["O", 0.5849, 0.2634, 0.7916], ["Ta", 0.5081, 0.3403, 0.9354], ["O", 0.8585, 0.3425, 0.6757], ["O", 0.6525, 0.4322, 0.6749], ["O", 0.6643, 0.5011, 0.9188], ["O", 0.369, 0.4757, 0.8557], ["Ta", 0.0222, 0.3281, 0.6576], ["O", 0.1516, 0.4896, 0.6812], ["O", 0.1119, 0.5531, 0.8101], ["O", 0.5015, 0.0173, 0.6302], ["O", 0.2514, 0.509, 0.737], ["O", 0.4541, 0.6439, 0.6759], ["O", 0.5296, 0.1773, 0.9214], ["O", 0.2949, 0.639, 0.9626], ["O", 0.9889, 0.1697, 0.6782], ["O", 0.6671, 0.3226, 0.9644], ["Ta", 0.3055, 0.0814, 0.7114], ["Sc", 0.5608, 0.4147, 0.7173], ["O", 0.6723, 0.9802, 0.7983], ["O", 0.0483, 0.9017, 0.8201], ["O", 0.1685, 0.9641, 0.6814], ["O", 0.3752, 0.8748, 0.9096], ["O", 0.5344, 0.5476, 0.7571], ["Ta", 0.0286, 0.9989, 0.9239], ["O", 0.1549, 0.3401, 0.6288], ["O", 0.381, 0.2569, 0.6908], ["Sc", 0.0202, 0.6751, 0.8125], ["O", 0.6402, 0.9593, 0.6839], ["O", 0.3577, 0.9579, 0.7399], ["O", 0.8792, 0.2885, 0.774], ["O", 0.8546, 0.1694, 0.6299], ["O", 0.345, 0.1707, 0.6292], ["Sc", 0.4694, 0.8405, 0.6524], ["O", 0.9807, 0.4787, 0.6286], ["O", 0.918, 0.3494, 0.9215], ["O", 0.6144, 0.1068, 0.7512], ["O", 0.1884, 0.9782, 0.9163], ["Ta", 0.8322, 0.4794, 0.6568], ["O", 0.8343, 0.5362, 0.7955], ["Ta", 0.2273, 0.4947, 0.8295], ["O", 0.3557, 0.1699, 0.9633], ["Ta", 0.1906, 0.7402, 0.8779], ["O", 0.8572, 0.8008, 0.7583], ["O", 0.0246, 0.6686, 0.8574], ["O", 0.1469, 0.3478, 0.9636], ["O", 0.102, 0.7962, 0.7763], ["O", 0.5889, 0.9019, 0.8583], ["O", 0.8311, 0.6541, 0.6299], ["Sc", 0.4938, 0.872, 0.8235], ["O", 0.8254, 0.6703, 0.965], ["O", 0.5147, 0.5053, 0.6297], ["O", 0.9653, 0.0684, 0.7807], ["O", 0.4111, 0.685, 0.7991], ["Ta", 0.0163, 0.8384, 0.6575], ["O", 0.4859, 0.0887, 0.6943], ["O", 0.265, 0.4015, 0.796], ["O", 0.7374, 0.974, 0.7357], ["O", 0.7042, 0.0544, 0.9145], ["O", 0.0969, 0.3415, 0.8519], ["Ta", 0.3711, 0.5492, 0.7698], ["O", 0.3295, 0.6849, 0.6285], ["Ta", 0.4305, 0.0971, 0.7726], ["O", 0.6546, 0.8321, 0.6312], ["O", 0.9848, 0.9742, 0.63], ["Ta", 0.1286, 0.4953, 0.9391], ["Sc", 0.4981, 0.2139, 0.6558], ["O", 0.5154, 0.4914, 0.9637], ["Ta", 0.2367, 0.3268, 0.8799], ["O", 0.6369, 0.6174, 0.705], ["Sc", 0.8236, 0.9971, 0.6588], ["Ta", 0.3534, 0.9861, 0.9382], ["Ta", 0.3162, 0.6255, 0.7014], ["Sc", 0.637, 0.6372, 0.6605], ["O", 0.3954, 0.9904, 0.8097], ["O", 0.8572, 0.831, 0.9138], ["O", 0.6774, 0.3363, 0.6279], ["Ta", 0.5432, 0.9636, 0.7188], ["O", 0.2931, 0.6779, 0.8548], ["O", 0.9647, 0.6552, 0.6757], ["O", 0.2065, 0.8591, 0.965], ["O", 0.2121, 0.4432, 0.9074], ["O", 0.8213, 0.1634, 0.9671], ["Sc", 0.5602, 0.8659, 0.898], ["Ta", 0.2376, 0.0321, 0.8303], ["O", 0.3478, 0.8098, 0.6919], ["O", 0.4781, 0.7633, 0.7335], ["Ta", 0.7623, 0.3769, 0.7728], ["O", 0.6695, 0.8091, 0.9642], ["O", 0.7321, 0.4249, 0.7366], ["Ta", 0.8059, 0.0838, 0.7711], ["O", 0.1259, 0.6395, 0.9135], ["O", 0.8431, 0.8309, 0.6739], ["O", 0.3685, 0.3089, 0.9084], ["O", 0.137, 0.021, 0.736], ["Sc", 0.681, 0.7506, 0.7363], ["O", 0.2694, 0.9302, 0.8606], ["Ta", 0.7444, 0.2134, 0.9359], ["O", 0.5562, 0.6894, 0.9127], ["O", 0.1402, 0.8279, 0.6285], ["O", 0.9973, 0.5026, 0.967], ["Ta", 0.6939, 0.6845, 0.936]]}, "definitions": "The barrier for holes is the channel's valence edge less the insulator's, and that for electrons is the insulator's conduction edge less the channel's. By our own rule, the glass's valence edge passes over one filled level for every 20 anions, which in oxides usually puts it 0.2 to 0.7 eV under the highest, and with nitrogen can put it further. Its conduction edge passes over up to as many empty levels that are spread over fewer than ten atoms.", "run_times": ["r²SCAN and HSE06 on the channel's crystal (8 atoms): 8 s on 16 vCPUs (Intel Xeon).", "melt, quench and vibrations of the glass with PET-MAD, 6 runs (96 atoms): 1,505 to 1,688 s each on 4 vCPUs (AMD EPYC).", "r²SCAN relaxation of the glass in the DFT code, 6 runs (96 atoms): 323 to 549 s each on 16 vCPUs (Intel Xeon).", "levels of the glass in the DFT code, once with HSE06 and twice with dielectric-dependent PBE0, 6 runs (96 atoms): 288 to 812 s each on 16 vCPUs (Intel Xeon).", "melt and quench of the insulator on the channel with PET-MAD, 10 runs (276 atoms): 730 to 1,356 s each on 16 vCPUs (AMD EPYC, Intel Xeon).", "r²SCAN relaxation of the stack in the DFT code, 10 runs (372 atoms): 285 to 826 s each on 16 vCPUs (AMD EPYC, Intel Xeon)."]}